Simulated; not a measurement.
{"formula": "Ca2AgSn3", "space_group": "Cm", "property": "relaxed structure and formation energy", "method": {"name": "r²SCAN", "program": "dft", "known_error": "On alloys and other crystals with few anions or none in our tests, it missed measured formation enthalpies by 0.05 eV per atom and volumes by 1.5% on average. Its competing phases and elements may have used any of our builds. Put on one zero, their energies agreed within 0.13 meV per atom in nine of ten, but about one magnetic run in fifty ended in another state."}, "notes": ["A learned potential took the relaxation's first steps, and DFT finished it. No distortion of lower symmetry was looked for, except any that an order of spins or orbitals brings, so the crystal may be unstable against one.", "The values with spin–orbit coupling rest on a further run, with no atom moved. All the others leave it out.", "The hull is built from a list of measured and predicted phases of these elements, in the same method. Most of those were relaxed by a learned potential and then loosely by DFT, which in a few left the potential's cell as it was.", "In our tests the cohesive energies of 22 transition metals missed by 0.4 eV per atom on average, and a compound carries its elements' errors in proportion.", "The states at the Fermi level are averaged over about 0.1 eV.", "A label such as Ca1 counts that element's sites, in the structure's order.", "The formation energy is relative to fcc Ca, fcc Ag and grey Sn.", "r²SCAN puts grey tin, the reference for Sn, about 0.1 eV per atom too far below white tin, the metal (against the real difference in Mehl et al., arXiv:2010.07168). So a metal's formation energy can be about 0.1 eV too high for each Sn atom, as our fit to measured intermetallics also finds, with a wide scatter. That changes its energy above the hull only where elemental Sn is a competing phase."], "values": {"formation_energy_eV_per_atom": -0.476, "energy_above_hull_meV_per_atom": 80, "cohesive_energy_eV_per_atom": 3.28, "band_gap_eV": 0.0, "states_at_fermi_level_per_eV_per_atom": 0.39, "unenhanced_sommerfeld_coefficient_mJ_per_K2_per_mol_of_atoms": 0.93, "density_g_per_cm3": 5.69, "volume_Å3_per_atom": 26.47, "magnetic_order": "none", "formation_energy_with_spin_orbit_eV_per_atom": -0.477, "band_gap_with_spin_orbit_eV": 0.0, "states_at_fermi_level_with_spin_orbit_per_eV_per_atom": 0.4, "dimensions_of_bonding": 3, "is_polar": true, "nearest_neighbours_Å": {"Ag–Sn": 2.79, "Ca–Sn": 3.3}, "neighbours": {"Ca1": "9 Sn at 3.30 to 3.57 Å, 3 Ag (1 at 3.43 and 2 at 3.62 Å) and 2 Ca at 3.78 and 3.86 Å", "Ca2": "9 Sn at 3.32 to 3.72 Å, 3 Ag (1 at 3.37 and 2 at 3.40 Å) and 2 Ca at 3.78 and 3.86 Å", "Ag": "4 Sn (1 at 2.79, 2 at 2.83 and 1 at 2.91 Å) and 6 Ca at 3.37 to 3.62 Å", "Sn1": "1 Ag at 2.91 Å, 3 Sn (1 at 2.95 and 2 at 2.98 Å) and 6 Ca at 3.32 to 3.57 Å", "Sn2": "1 Ag at 2.79 Å, 3 Sn (2 at 2.98 and 1 at 3.08 Å) and 6 Ca at 3.38 to 3.72 Å", "Sn3": "2 Ag at 2.83 Å, 2 Sn at 2.95 and 3.08 Å and 6 Ca at 3.30 to 3.53 Å"}, "lowest_mixture_of_other_formulas": [{"formula": "CaSn2", "space_group": "R-3m", "share_of_atoms": 0.5, "formation_energy_eV_per_atom": -0.548, "structure_is_by_analogy": true}, {"formula": "CaAgSn", "space_group": "P-6m2", "share_of_atoms": 0.5, "formation_energy_eV_per_atom": -0.564, "structure_is_by_analogy": true}], "energy_above_that_mixture_meV_per_atom": 80}, "structure": {"cell": {"a": 11.283, "b": 5.001, "c": 7.494, "beta": 131.31}, "sites": [["Ca", "2a", 0, 0, 0], ["Ca", "2a", 0.0881, 0, 0.5928], ["Ag", "2a", 0.3723, 0, 0.1903], ["Sn", "2a", 0.3791, 0, 0.5849], ["Sn", "2a", 0.6888, 0, 0.402], ["Sn", "2a", 0.7164, 0, 0.0191]], "relaxed_in": "r²SCAN", "before_relaxation": {"source": "a calculated one from the Alexandria database", "space_group": "Cm", "cell": {"a": 11.553, "b": 4.876, "c": 7.473, "beta": 129.98}, "sites": [["Ca", "2a", 0, 0, 0], ["Ca", "2a", 0.1016, 0, 0.6057], ["Ag", "2a", 0.382, 0, 0.197], ["Sn", "2a", 0.3914, 0, 0.5973], ["Sn", "2a", 0.6886, 0, 0.3998], ["Sn", "2a", 0.7246, 0, 0.0259]]}}, "notes_on_the_results": {"notes": ["Another structure of this formula, one built by analogy with a form of Ca₂AgSi₃, in space group Fmmm, lies 13 meV per atom above the crystal.", "No lower state came from starting with parallel or opposed spins."]}, "run_times": {"relaxation_and_ground_state": ["The learned potential PET-MAD, first guess at the structure, which DFT may not use (6 atoms): 20 s on 4 vCPUs (AMD EPYC).", "r²SCAN single point, 7 runs (6 atoms): from 20 s (240 k-points, light settings) to 54 s (560 k-points) on 4 vCPUs (Intel Xeon), summing to 4.2 min.", "r²SCAN single point, 4 runs (12 atoms, 120 k-points, spin-polarised, light settings): 11 to 23 s each on 16 vCPUs (AMD EPYC), summing to 64 s.", "r²SCAN relaxation, 2 runs (6 atoms): 18 s (256 k-points, 9 steps) and 61 s (560 k-points, 11 steps) on 16 vCPUs.", "r²SCAN single point with band energies (6 atoms, 288 k-points, bands at 404 k-points): 27 s on 16 vCPUs (Intel Xeon).", "r²SCAN single point with density of states (6 atoms, 135 k-points, 1,080-point k-mesh for the density of states): 11 s on 16 vCPUs (AMD EPYC).", "r²SCAN+SOC single point with density of states (6 atoms, 135 k-points, 1,080-point k-mesh for the density of states): 1.8 min on 16 vCPUs (Intel Xeon).", "Together these used 95 vCPU-minutes."]}}